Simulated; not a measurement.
{"formula": "SrLaCrO4", "space_group": "I4mm", "property": "magnetic ordering temperature, exchange couplings and magnons", "method": {"name": "r²SCAN linear response, with a classical Monte Carlo", "program": "The DFT code and UppASD 6.0.2"}, "notes": ["The spins are turned slightly, with all the electrons free to relax, and the energy is mapped on E = −Σ J e·e over pairs of unit vectors, so a positive J favours parallel spins.", "The magnons are from linear spin-wave theory without anisotropy.", "The response leaves out the U with which the crystal was relaxed.", "The Curie–Weiss temperature is much rougher than an ordering temperature, and can have the wrong sign where couplings compete.", "A coupling's neighbours are the number of such pairs that an atom of its first site has, on average.", "With the same couplings, quantum spins S would have mean-field and Curie–Weiss temperatures (S + 1)/S times as large as these classical ones.", "The remaining notes are on the crystal's structure and ground state.", "In our tests on oxides, the gap in r²SCAN with a U missed measured ones by 0.5 eV on average, and was about as often too wide as too narrow.", "r²SCAN+U can choose the wrong magnetic order, or give one to a crystal that really has none."], "caution": "Some of these results are doubtful; see the notes after them.", "values": {"neel_temperature_K": 154, "mean_field_temperature_K": 376, "curie_weiss_temperature_K": -386, "model_keeps_the_order": true, "magnon_bandwidth_meV": 66, "fastest_magnon_speed_km_per_s": 28, "slowest_magnon_speed_km_per_s": 0.13, "mean_spins_with_what_they_induce_μB": {"Cr": 2.93}, "chief_couplings": [{"pair": "Cr–Cr", "distance_Å": 3.87, "neighbours": 4, "spins": "opposed", "J_meV": -24.6}, {"pair": "Cr–Cr", "distance_Å": 5.47, "neighbours": 4, "spins": "parallel", "J_meV": -0.33}, {"pair": "Cr–Cr", "distance_Å": 6.78, "neighbours": 8, "spins": "half opposed", "J_meV": -0.01}]}, "structure": {"cell": {"a": 3.871, "c": 12.416}, "sites": [["Sr", "2a", 0, 0, 0], ["La", "2a", 0, 0, 0.2824], ["Cr", "2a", 0, 0, 0.6387], ["O", "2a", 0, 0, 0.4724], ["O", "2a", 0, 0, 0.804], ["O", "4b", 0, 0.5, 0.1458]], "relaxed_in": "r²SCAN+U (U = 1 eV on Cr)", "starting_structure": "a calculated one, made by putting other elements into a structure from the Materials Project or the Crystallography Open Database and relaxing it with the learned potential PET-OMat"}, "ground_state": {"method": "r²SCAN+U", "program": "dft", "energy_above_hull_meV_per_atom": 0, "magnetic_order": "antiferromagnetic"}, "notes_on_the_results": {"notes": ["In this calculation it is an insulator.", "All of one atom's couplings add up to: Cr +97.1 meV. In such a sum each counts as positive where it favours this order. The model fades them out between 7 and 14 Å, and each sum is of the faded ones, though the chief couplings are given whole. In the model, parallel spins lie 98 meV per spin above this order, with the structure held.", "In the model this order is stable against every small turn, so no spiral, canting or other order lies lower.", "In one direction its order has next to no stiffness, since its layers or chains are hardly coupled or since couplings cancel, and a lone layer or chain of such spins never quite orders. So the Monte Carlo's figure is only an estimate: the temperature at which the order spreads across the finite sample that was simulated, or across one of its layers. Whether and where the real crystal orders would depend on its anisotropy and on quantum fluctuations, which are left out.", "The response is on a k-mesh of 162 points, with a smearing of 0.05 eV.", "For Cr, Mn, Fe and Ni, r²SCAN's couplings are usually too strong (judging by Alaei et al., arXiv:2504.15764). Classical spins order too low, which partly hides that in the temperature."]}, "run_times": {"this_property": ["r²SCAN single point (14 atoms, 96 k-points, spin-polarised, light settings): 22 s on 4 vCPUs (AMD EPYC).", "r²SCAN single point with exchange couplings (14 atoms, 162 k-points, spin-polarised): 4.5 min on 16 vCPUs (Intel Xeon).", "UppASD, classical Heisenberg Monte Carlo temperature scan with the model's ground state and spin waves (2 spins and 126 couplings per cell, supercells of some thousands of spins): 3.4 min on 2 vCPUs (AMD EPYC).", "Together these used 80 vCPU-minutes."]}}